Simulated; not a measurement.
{"material": "amorphous Ti₀.₈Ta₀.₂O₂.₁ on InSb", "family": "amorphous insulators on silicon, germanium and other cubic channels", "design": {"channel": "InSb", "host": "Ti", "guest": "Ta", "share": 0.2, "nitrogen": 0}, "what": "one cell of amorphous Ti₀.₈Ta₀.₂O₂.₁", "formula": "Ta6Ti24O63", "method": "Quenched from the melt with the learned potential PET-MAD, which also gave the vibrations, and relaxed with its cell in r²SCAN (our DFT code). The gap with vibrations is from one snapshot, so its difference from the gap at rest is noisy. A gap is at Γ. It passes over one filled level for every 20 anions, and up to as many empty ones that are spread over fewer than ten atoms. The number of empty levels that are passed over is 2 in r²SCAN, 1 in HSE06, and in dielectric-dependent PBE0 1 at rest and 2 in the snapshot. So those four gaps may not all end on the same level. With 1 empty level passed over in each, and the same filled ones, the gaps would be 3.39, 4.61, 5.32 and 5.24 eV. Our DFT code is version 0.2.0, and VASP is version 6.6.1, in our patched build r10. PET-MAD gives forces in two ways, as the gradient of its energy and by a quicker direct prediction, which needn't agree with it. This cell was quenched with the gradient, and the glasses in the method's own check against measurements with the direct forces. The optical permittivity is from r²SCAN in VASP.", "check_against_measurements": {"summary": "This method failed its check, against internal photoemission from one group on 12 channels and photoemission from seven groups on silicon. Between channels, a change in the insulator's conduction edge over the channel's valence edge was 0.68 eV off (root mean square), where 0.5 was allowed and predicting no change gives 0.70. A change of insulator was 0.69 eV off for electrons, against 0.64, and 0.87 for holes, against 0.92. Without silica, both were about twice as far off as predicting no change. Against internal photoemission, the conduction edges of insulators other than silica lay 0.5 eV too low on silicon, on average, and 0.5 eV too high on germanium. Barriers for holes were 0.7 eV too high on average, and Al₂O₃'s and HfO₂'s on silicon 0.9 to 2.3 eV too high. Nine of the alloy channels weren't compared, SiGe among them. The channel's gap, which the barrier for electrons subtracts, is unchecked, as are the density, the permittivity and the bonds.", "properties": {}}, "caveats": ["By our own rule, a cell is partly crystallised if its cations' strongest Bragg peak is over half a perfect crystal's. Glassy ones have 0.15 to 0.4 of it, and some lie between.", "The hybrid's gaps of these glasses can miss those of real films by about 2 eV either way. Silica's is 9.9 eV against a measured 8.9 (Afanas'ev and Stesmans, 2000)."], "quench_ps": 13.8, "partly_crystallised": false, "density_g_cm3": 3.815, "optical_permittivity_zz": 4.097, "gap_ev": {"r2scan": 3.486, "hse06": 4.607, "dielectric_dependent_pbe0": 5.322, "dielectric_dependent_pbe0_with_vibrations": 5.355}, "cations": {"Ta": {"anions_around": 5.333, "median_bond_angstrom": 1.954}, "Ti": {"anions_around": 4.75, "median_bond_angstrom": 1.86}}, "largest_force_left_ev_angstrom": 0.033, "structure_from_learned_potential": {"lattice_angstrom": [[11.25, 0.0, 0.0], [0.0, 11.25, 0.0], [0.0, 0.0, 11.25]], "sites_fractional": [["Ti", 0.2394, 0.3111, 0.3365], ["O", 0.1211, 0.4251, 0.3553], ["Ti", 0.3575, 0.0303, 0.8731], ["Ti", 0.0113, 0.1437, 0.243], ["O", 0.8637, 0.1481, 0.1301], ["Ta", 0.8208, 0.6117, 0.1572], ["Ti", 0.5233, 0.7153, 0.6895], ["Ti", 0.7802, 0.7524, 0.6195], ["O", 0.1376, 0.8155, 0.1428], ["Ta", 0.5421, 0.6645, 0.9948], ["O", 0.4883, 0.0194, 0.4798], ["O", 0.834, 0.1055, 0.8539], ["Ti", 0.2353, 0.3089, 0.7818], ["O", 0.9416, 0.2988, 0.2542], ["O", 0.2136, 0.5843, 0.0434], ["O", 0.8284, 0.4801, 0.7706], ["O", 0.9373, 0.9363, 0.0078], ["Ti", 0.39, 0.452, 0.5485], ["O", 0.65, 0.2141, 0.2611], ["O", 0.7447, 0.6432, 0.5043], ["Ti", 0.0941, 0.9875, 0.9945], ["O", 0.3475, 0.7496, 0.3445], ["Ta", 0.6873, 0.2382, 0.6195], ["O", 0.6992, 0.6695, 0.044], ["O", 0.246, 0.9449, 0.9434], ["O", 0.5161, 0.4708, 0.4355], ["O", 0.4629, 0.0571, 0.9933], ["O", 0.8114, 0.8606, 0.4862], ["Ti", 0.447, 0.8851, 0.3767], ["Ti", 0.215, 0.8351, 0.2917], ["O", 0.1019, 0.0817, 0.1213], ["Ta", 0.5283, 0.156, 0.356], ["O", 0.5111, 0.5598, 0.6569], ["Ti", 0.8797, 0.0126, 0.493], ["O", 0.6903, 0.2701, 0.0339], ["O", 0.9547, 0.6315, 0.058], ["Ti", 0.6733, 0.4934, 0.4267], ["Ti", 0.0698, 0.6975, 0.7423], ["O", 0.339, 0.396, 0.7023], ["Ti", 0.5326, 0.9779, 0.6362], ["O", 0.7679, 0.3871, 0.3554], ["O", 0.8206, 0.7755, 0.2323], ["O", 0.9635, 0.0355, 0.6307], ["O", 0.947, 0.4457, 0.5263], ["O", 0.1395, 0.1883, 0.3316], ["O", 0.0654, 0.5338, 0.7366], ["O", 0.5205, 0.0055, 0.2562], ["O", 0.5663, 0.2428, 0.5004], ["O", 0.4408, 0.3407, 0.9846], ["O", 0.951, 0.0398, 0.3523], ["Ti", 0.5391, 0.9622, 0.0966], ["Ta", 0.9553, 0.414, 0.6843], ["O", 0.289, 0.5718, 0.5175], ["O", 0.3047, 0.9612, 0.3158], ["Ti", 0.9632, 0.4329, 0.3575], ["O", 0.3043, 0.1666, 0.8064], ["O", 0.8569, 0.2605, 0.6765], ["O", 0.636, 0.8514, 0.6463], ["O", 0.5897, 0.8162, 0.3529], ["O", 0.7644, 0.1209, 0.5116], ["O", 0.4451, 0.5588, 0.0727], ["O", 0.4253, 0.7976, 0.5577], ["Ti", 0.7342, 0.7522, 0.3602], ["O", 0.3953, 0.2229, 0.3049], ["O", 0.9306, 0.5699, 0.2896], ["O", 0.3066, 0.3347, 0.4823], ["O", 0.6952, 0.4158, 0.5884], ["O", 0.6272, 0.3177, 0.7724], ["O", 0.0669, 0.0876, 0.8695], ["O", 0.0702, 0.2876, 0.7295], ["O", 0.2142, 0.3767, 0.9251], ["O", 0.7869, 0.4487, 0.1304], ["Ti", 0.7754, 0.2942, 0.1861], ["Ti", 0.2719, 0.7282, 0.5176], ["O", 0.4946, 0.8076, 0.0729], ["O", 0.6869, 0.665, 0.7332], ["O", 0.6065, 0.5049, 0.9], ["Ti", 0.5914, 0.3408, 0.9343], ["O", 0.0902, 0.7567, 0.8901], ["Ti", 0.6666, 0.4955, 0.7382], ["Ti", 0.8237, 0.0477, 0.0067], ["O", 0.6901, 0.6028, 0.2941], ["Ta", 0.3132, 0.4436, 0.0445], ["O", 0.9256, 0.7462, 0.6818], ["O", 0.2743, 0.3757, 0.1828], ["O", 0.1959, 0.7472, 0.6611], ["O", 0.6873, 0.9716, 0.0458], ["Ti", 0.1004, 0.6954, 0.0393], ["O", 0.4261, 0.9477, 0.7496], ["O", 0.4814, 0.7158, 0.8442], ["O", 0.6099, 0.1037, 0.6933], ["Ti", 0.96, 0.1362, 0.7575], ["O", 0.146, 0.7943, 0.4296]]}, "structure_after_r2scan": {"lattice_angstrom": [[11.232, 0.045, -0.071], [0.045, 11.327, 0.03], [-0.071, 0.03, 11.093]], "sites_fractional": [["Ti", 0.2406, 0.3071, 0.3436], ["O", 0.1196, 0.4172, 0.3687], ["Ti", 0.3598, 0.0397, 0.8716], ["Ti", 0.0125, 0.143, 0.2461], ["O", 0.8648, 0.15, 0.1294], ["Ta", 0.8232, 0.6096, 0.1544], ["Ti", 0.52, 0.7151, 0.6841], ["Ti", 0.7776, 0.7513, 0.6212], ["O", 0.1374, 0.8294, 0.1299], ["Ta", 0.5394, 0.6667, 0.9921], ["O", 0.4931, 0.016, 0.4794], ["O", 0.8384, 0.1041, 0.8559], ["Ti", 0.2323, 0.3196, 0.7863], ["O", 0.943, 0.2956, 0.2604], ["O", 0.2106, 0.5916, 0.0537], ["O", 0.8248, 0.4788, 0.7768], ["O", 0.944, 0.9319, 0.0096], ["Ti", 0.3921, 0.4516, 0.5485], ["O", 0.6528, 0.2098, 0.2632], ["O", 0.7419, 0.6429, 0.5054], ["Ti", 0.1028, 0.9818, 0.0019], ["O", 0.3484, 0.7502, 0.3312], ["Ta", 0.6865, 0.2382, 0.6213], ["O", 0.697, 0.6685, 0.0435], ["O", 0.2587, 0.9515, 0.9515], ["O", 0.5155, 0.4686, 0.4299], ["O", 0.4768, 0.0649, 0.9835], ["O", 0.8061, 0.8604, 0.4878], ["Ti", 0.4472, 0.8821, 0.3759], ["Ti", 0.2165, 0.8382, 0.2835], ["O", 0.1041, 0.0852, 0.1209], ["Ta", 0.5288, 0.1528, 0.3545], ["O", 0.5113, 0.5582, 0.6528], ["Ti", 0.8761, 0.0112, 0.4931], ["O", 0.6857, 0.2752, 0.0372], ["O", 0.9525, 0.6355, 0.0505], ["Ti", 0.6719, 0.4922, 0.425], ["Ti", 0.0718, 0.6896, 0.7383], ["O", 0.3335, 0.4085, 0.7059], ["Ti", 0.5361, 0.9842, 0.6399], ["O", 0.7668, 0.3855, 0.3539], ["O", 0.825, 0.7716, 0.2322], ["O", 0.9638, 0.034, 0.6295], ["O", 0.9396, 0.4504, 0.5314], ["O", 0.142, 0.1839, 0.337], ["O", 0.0661, 0.5282, 0.7426], ["O", 0.5167, 0.0045, 0.2526], ["O", 0.5628, 0.2401, 0.5023], ["O", 0.4369, 0.346, 0.9941], ["O", 0.9496, 0.0368, 0.352], ["Ti", 0.544, 0.9646, 0.0919], ["Ta", 0.9504, 0.4126, 0.6903], ["O", 0.2903, 0.5663, 0.5007], ["O", 0.3027, 0.962, 0.3216], ["Ti", 0.9622, 0.431, 0.3621], ["O", 0.3046, 0.1795, 0.811], ["O", 0.8556, 0.2604, 0.6776], ["O", 0.6311, 0.8508, 0.6486], ["O", 0.5891, 0.8136, 0.3465], ["O", 0.7613, 0.1201, 0.5107], ["O", 0.4426, 0.5664, 0.075], ["O", 0.4221, 0.7907, 0.5494], ["Ti", 0.735, 0.7501, 0.3583], ["O", 0.3957, 0.2215, 0.302], ["O", 0.9354, 0.5674, 0.2891], ["O", 0.3133, 0.3272, 0.4895], ["O", 0.6935, 0.4147, 0.5883], ["O", 0.6216, 0.3206, 0.7723], ["O", 0.0732, 0.0753, 0.8657], ["O", 0.0676, 0.2862, 0.7369], ["O", 0.2099, 0.3859, 0.9322], ["O", 0.795, 0.4476, 0.1288], ["Ti", 0.7765, 0.2935, 0.1883], ["Ti", 0.27, 0.7216, 0.5064], ["O", 0.496, 0.8133, 0.0648], ["O", 0.6835, 0.6646, 0.7346], ["O", 0.5997, 0.5059, 0.8998], ["Ti", 0.5851, 0.3434, 0.9364], ["O", 0.0984, 0.7575, 0.8833], ["Ti", 0.6624, 0.4956, 0.738], ["Ti", 0.831, 0.043, 0.009], ["O", 0.6922, 0.6012, 0.2915], ["Ta", 0.3108, 0.4499, 0.0528], ["O", 0.9256, 0.7398, 0.6809], ["O", 0.2703, 0.3829, 0.1925], ["O", 0.1955, 0.7353, 0.6515], ["O", 0.6952, 0.9675, 0.0505], ["Ti", 0.0976, 0.7006, 0.0355], ["O", 0.4186, 0.9568, 0.742], ["O", 0.474, 0.7161, 0.8384], ["O", 0.6157, 0.1047, 0.7025], ["Ti", 0.9655, 0.1332, 0.7596], ["O", 0.1436, 0.7888, 0.417]]}, "run_times": ["r²SCAN and HSE06 on the channel's crystal in our DFT code (8 atoms): 59 s on 16 vCPUs (AMD EPYC).", "melt and quench of the insulator on the channel with PET-MAD, 10 runs (286 atoms): 699 to 1,769 s each on 16 vCPUs (AMD EPYC, Intel Xeon).", "r²SCAN relaxation of the stack in our DFT code, 10 runs (286 atoms): 529 to 2,100 s each on 16 vCPUs (AMD EPYC, Intel Xeon).", "melt, quench and vibrations of the glass with PET-MAD, on its energy's gradient, 6 runs (93 atoms): 1,934 to 2,154 s each on 4 vCPUs (Intel Xeon).", "r²SCAN relaxation of the glass in our DFT code, 6 runs (93 atoms): 143 to 444 s each on 16 vCPUs (AMD EPYC, Intel Xeon).", "levels of the glass in our DFT code, once with HSE06 and twice with dielectric-dependent PBE0, 6 runs (93 atoms): 207 to 388 s each on 16 vCPUs (AMD EPYC, Intel Xeon)."]}